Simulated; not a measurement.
{"material": "amorphous SiO₂/largely crystalline HfO₂ with an oxide layer of Ga, at 3.6×10¹⁴ cations/cm²", "family": "thinner and thicker dipole layers between amorphous silica and largely crystalline hafnia", "design": {"dopant": "Ga", "codopant": null, "share": 50, "cations": 4}, "added_cations_1e14_per_cm2": {"Ga": 3.63}, "method": "Learned potentials made this structure. NEP89 quenched the two films, and PET-MAD relaxed them, and then, with every mass set to 25 u, melted the middle of the stack at 5000 K, held it at 3200 K for 4.5 ps, cooled it to 1400 K in 9 ps and then to 100 K, and relaxed it. r²SCAN at 500 eV (PAW, Γ point, dipole correction) then relaxed it for up to 12 steps, towards 0.12 eV/Å. Atoms tagged 0 stayed where the potentials put them, and those tagged 2 moved as one body. The undoped stacks' and crystalline oxides' values were calculated beforehand in the DFT code, with the same PAW files. A threshold shift is the vacuum step of a blank, which is the same stack with a layer of HfO₂, less this stack's. The blank's layer has as many cations as this one. What HSE06 adds to the blank is taken from a blank with eight. No cell was tested for whether bonds still join the silica to the hafnia.", "check_against_measurements": "At this dose the method failed its check. With La, Al and Y, mean shifts from the blank were 0.165 V off, where predicting no shift gives 0.166, though the three came out in the measured order. From the stack with no layer, which wasn't the check's zero, they were 0.05 V off. The measured values were interpolated or scaled from other doses, and the other elements and quantities are unchecked at this one. No measured shift was compared for Ga.", "limits": "There is no silicon channel, gate metal or fixed charge, and the layer was put at the interface by hand. The potentials have no explicit long-range electrostatics. PET-MAD's energies favour large dipoles more than r²SCAN's do, so it probably exaggerates differences between layers. The slab's free faces can set its gap. The melt's height is fixed by an assumed volume for each oxide, which the added thickness mostly repeats.", "note": "This is one small glass. Its step scatters from glass to glass by 0.6 to 1.2 V, depending on the layer, so only the mean of many is a prediction. A state's shares are as the DFT code divides it among the atoms, and another division would give other shares.", "zero_of_the_shifts": "The blank only adds HfO₂ to HfO₂, which should shift nothing, yet its vacuum step lies 0.21 ± 0.05 V from that of the stack with no layer, for an unknown cause. So the zero of these shifts is unsure by about that much, and those from the blank were mostly more negative than the measured ones.", "threshold_shift_of_all_cells_V": {"mean": 0.1, "standard_error": 0.074, "cells": 126, "mean_from_the_stack_with_no_layer": 0.311}, "r2SCAN": {"vacuum_step_hafnia_less_silica_eV": -1.213, "slab_gap_eV": 3.56, "highest_filled_state_shares": {"O": 0.95, "Si": 0.0, "Hf": 0.04, "Ga": 0.01}, "lowest_empty_state_shares": {"O": 0.49, "Si": 0.08, "Hf": 0.02, "Ga": 0.41}, "threshold_shift_V": 0.549, "largest_force_left_eV_per_angstrom": 0.11, "dopants": {"Ga": {"effective_coordination_number": 3.64, "oxygen_bond_angstrom": 1.844, "share_of_its_oxygens_on_Si": 0.47, "share_of_its_oxygens_on_Hf": 0.73}}, "Si_O_Si_bridges": 41, "oxygens_on_one_Si": 14, "O_O_bonds": 0}, "structure_from_the_learned_potentials": {"cell_angstrom": [10.5, 10.5, 27.0], "elements": "O Si Si O Si Si O O O O O O O O Si Si O Si O O Si O Si O O O O O O O O O Si Si Si Si O Si O O O O O O O O O Si Si Si O O Si O Si Si Si O O Si O Si O O O O O O O O Si O O O O Hf O Hf Hf O O Hf O O Hf O O O O O O O O O Hf O O O O Hf Hf O Hf Hf Hf O O Hf O Hf O O Hf Hf Hf O Hf O Hf Hf O Hf O O O O O O O O O O O O Hf O O Hf O O Hf Hf O O Ga O O Ga Ga O O O Ga O", "tags": "0011110101001001111010101000011110000011100111111000010001011110000010012121122121112112222211121212122112222122222112121111111221211112222112121111111111", "positions_angstrom": [[3.792, 8.636, 7.398], [7.759, 6.128, 5.665], [9.874, 1.442, 9.317], [4.863, 9.185, 11.874], [0.084, 8.751, 8.76], [1.436, 7.024, 10.95], [2.529, 9.743, 5.469], [4.001, 5.08, 9.586], [0.84, 8.974, 7.272], [9.552, 7.45, 8.667], [9.82, 1.981, 7.801], [0.315, 0.647, 5.781], [1.107, 8.254, 9.928], [5.934, 2.507, 5.375], [5.158, 8.145, 8.139], [4.647, 7.736, 11.148], [6.941, 1.193, 14.072], [3.201, 1.217, 8.831], [3.763, 7.365, 15.346], [5.305, 6.587, 7.757], [2.609, 0.32, 14.694], [7.894, 6.068, 7.276], [6.061, 5.064, 12.128], [7.062, 10.428, 5.329], [6.03, 0.459, 10.032], [6.581, 5.103, 5.217], [7.075, 1.338, 7.527], [5.059, 8.904, 5.092], [7.426, 7.683, 5.256], [5.024, 8.264, 9.683], [3.07, 7.306, 11.348], [8.626, 2.162, 10.135], [7.785, 3.582, 10.087], [0.003, 4.905, 5.804], [1.467, 10.311, 6.554], [2.9, 5.617, 5.598], [6.392, 8.9, 7.397], [5.436, 4.038, 5.682], [4.579, 1.275, 12.085], [4.958, 3.941, 11.658], [6.403, 3.036, 9.4], [0.161, 3.307, 5.651], [8.515, 2.015, 5.478], [7.416, 4.383, 11.464], [0.994, 5.628, 10.186], [6.328, 8.673, 16.234], [0.622, 2.19, 10.066], [7.656, 1.124, 15.51], [6.08, 1.534, 8.789], [7.073, 1.446, 5.908], [10.377, 5.223, 7.403], [4.625, 1.343, 8.106], [3.629, 8.592, 5.762], [8.718, 4.731, 9.346], [6.535, 8.962, 5.758], [9.963, 1.967, 6.181], [4.356, 5.309, 8.022], [2.45, 3.813, 11.648], [9.2, 5.596, 5.083], [3.754, 3.822, 10.615], [3.393, 0.128, 10.033], [4.736, 0.1, 11.019], [10.002, 10.275, 9.237], [1.372, 5.433, 5.13], [4.016, 4.548, 5.011], [2.956, 5.472, 7.224], [5.168, 4.098, 7.298], [2.117, 0.875, 7.628], [8.576, 10.264, 15.848], [3.246, 7.139, 5.19], [9.157, 5.873, 8.256], [8.675, 2.355, 15.751], [4.305, 7.443, 21.989], [3.276, 5.604, 13.537], [0.807, 10.257, 21.944], [4.542, 2.357, 16.571], [8.509, 7.168, 14.445], [0.807, 3.638, 20.454], [4.307, 8.889, 20.467], [7.81, 6.266, 17.976], [6.059, 5.052, 19.972], [2.544, 4.588, 17.761], [7.762, 9.441, 18.427], [9.504, 8.029, 16.965], [4.306, 3.637, 20.456], [9.771, 5.071, 16.379], [4.195, 0.702, 15.073], [6.058, 10.302, 19.982], [0.806, 5.003, 21.929], [7.804, 10.257, 21.944], [7.809, 5.004, 21.929], [2.557, 5.051, 19.973], [7.883, 3.579, 18.318], [0.82, 7.08, 12.439], [2.194, 0.586, 17.922], [7.804, 2.199, 21.985], [0.879, 9.34, 18.409], [7.804, 7.444, 21.988], [5.652, 6.532, 11.497], [6.055, 6.299, 21.559], [5.868, 9.887, 17.702], [4.304, 2.197, 21.987], [0.807, 8.891, 20.469], [2.313, 3.692, 13.847], [9.544, 3.091, 17.333], [2.557, 2.522, 20.172], [9.557, 7.776, 20.177], [7.806, 8.89, 20.468], [9.555, 10.303, 19.987], [6.256, 5.012, 17.898], [6.055, 7.776, 20.176], [2.556, 10.304, 19.985], [9.556, 6.298, 21.559], [9.555, 1.056, 21.568], [2.556, 6.299, 21.559], [0.673, 4.013, 18.328], [9.745, 6.324, 17.953], [0.806, 2.199, 21.984], [9.606, 9.971, 17.783], [6.056, 1.052, 21.566], [6.446, 1.16, 16.666], [10.096, 6.01, 14.519], [0.47, 4.387, 13.722], [1.005, 7.164, 15.062], [2.832, 4.511, 15.777], [4.24, 8.713, 18.263], [2.507, 9.545, 13.707], [9.555, 2.524, 20.174], [4.31, 10.255, 21.941], [10.487, 1.317, 17.718], [4.307, 5.003, 21.929], [4.409, 3.691, 18.346], [1.972, 1.719, 14.137], [1.848, 6.5, 17.679], [2.422, 7.549, 13.8], [9.557, 5.051, 19.972], [6.054, 2.524, 20.173], [7.805, 3.638, 20.455], [2.557, 7.777, 20.177], [2.53, 2.428, 17.15], [4.63, 5.39, 15.067], [2.556, 1.054, 21.567], [6.119, 5.282, 13.7], [0.806, 7.443, 21.988], [5.204, 1.596, 13.727], [4.615, 6.012, 17.262], [4.376, 3.135, 14.434], [3.391, 7.466, 17.187], [0.978, 3.869, 10.524], [4.249, 0.757, 17.851], [5.864, 3.998, 16.239], [2.018, 10.312, 16.139], [8.019, 8.35, 15.7], [3.177, 2.705, 9.559]]}, "structure_after_r2SCAN": {"cell_angstrom": [10.5, 10.5, 27.0], "elements": "O Si Si O Si Si O O O O O O O O Si Si O Si O O Si O Si O O O O O O O O O Si Si Si Si O Si O O O O O O O O O Si Si Si O O Si O Si Si Si O O Si O Si O O O O O O O O Si O O O O Hf O Hf Hf O O Hf O O Hf O O O O O O O O O Hf O O O O Hf Hf O Hf Hf Hf O O Hf O Hf O O Hf Hf Hf O Hf O Hf Hf O Hf O O O O O O O O O O O O Hf O O Hf O O Hf Hf O O Ga O O Ga Ga O O O Ga O", "tags": "0011110101001001111010101000011110000011100111111000010001011110000010012121122121112112222211121212122112222122222112121111111221211112222112121111111111", "positions_angstrom": [[3.792, 8.636, 7.398], [7.759, 6.128, 5.665], [9.88, 1.426, 9.313], [4.859, 9.167, 11.86], [0.087, 8.742, 8.755], [1.45, 6.99, 10.906], [2.529, 9.743, 5.469], [4.007, 5.068, 9.579], [0.84, 8.974, 7.272], [9.549, 7.446, 8.666], [9.82, 1.981, 7.801], [0.315, 0.647, 5.781], [1.121, 8.233, 9.901], [5.934, 2.507, 5.375], [5.158, 8.145, 8.139], [4.658, 7.719, 11.132], [6.928, 1.164, 13.968], [3.201, 1.205, 8.822], [3.739, 7.339, 15.3], [5.305, 6.587, 7.757], [2.613, 0.279, 14.594], [7.894, 6.068, 7.276], [6.07, 5.051, 12.106], [7.062, 10.428, 5.329], [6.03, 0.431, 10.013], [6.581, 5.103, 5.217], [7.075, 1.338, 7.527], [5.059, 8.904, 5.092], [7.426, 7.683, 5.256], [5.046, 8.265, 9.679], [3.083, 7.272, 11.3], [8.637, 2.151, 10.132], [7.796, 3.57, 10.083], [0.003, 4.905, 5.804], [1.467, 10.311, 6.554], [2.9, 5.617, 5.598], [6.392, 8.9, 7.397], [5.436, 4.038, 5.682], [4.543, 1.268, 12.017], [4.981, 3.92, 11.632], [6.416, 3.02, 9.398], [0.161, 3.307, 5.651], [8.515, 2.015, 5.478], [7.431, 4.375, 11.457], [1.022, 5.594, 10.141], [6.341, 8.624, 16.143], [0.638, 2.161, 10.053], [7.657, 1.086, 15.398], [6.08, 1.522, 8.789], [7.073, 1.446, 5.908], [10.377, 5.223, 7.403], [4.625, 1.343, 8.106], [3.629, 8.592, 5.762], [8.718, 4.721, 9.333], [6.535, 8.962, 5.758], [9.963, 1.967, 6.181], [4.356, 5.309, 8.022], [2.468, 3.793, 11.622], [9.2, 5.596, 5.083], [3.77, 3.805, 10.598], [3.387, 0.091, 9.996], [4.724, 0.068, 10.987], [10.001, 10.26, 9.23], [1.372, 5.433, 5.13], [4.016, 4.548, 5.011], [2.956, 5.472, 7.224], [5.168, 4.098, 7.298], [2.117, 0.875, 7.628], [8.579, 10.228, 15.728], [3.246, 7.139, 5.19], [9.157, 5.873, 8.256], [8.672, 2.32, 15.649], [4.305, 7.397, 21.897], [3.286, 5.578, 13.472], [0.807, 10.212, 21.852], [4.548, 2.31, 16.482], [8.519, 7.129, 14.35], [0.807, 3.592, 20.362], [4.307, 8.843, 20.375], [7.83, 6.205, 17.895], [6.059, 5.007, 19.88], [2.537, 4.52, 17.685], [7.766, 9.405, 18.327], [9.509, 7.984, 16.865], [4.306, 3.591, 20.364], [9.788, 5.033, 16.285], [4.194, 0.664, 14.98], [6.058, 10.257, 19.89], [0.806, 4.957, 21.837], [7.804, 10.211, 21.851], [7.809, 4.958, 21.837], [2.557, 5.006, 19.881], [7.868, 3.515, 18.224], [0.817, 7.024, 12.385], [2.204, 0.534, 17.828], [7.804, 2.153, 21.893], [0.878, 9.298, 18.311], [7.804, 7.398, 21.895], [5.671, 6.518, 11.469], [6.055, 6.253, 21.467], [5.872, 9.838, 17.599], [4.304, 2.151, 21.895], [0.807, 8.845, 20.377], [2.297, 3.657, 13.794], [9.529, 3.057, 17.231], [2.557, 2.477, 20.08], [9.557, 7.73, 20.085], [7.806, 8.844, 20.376], [9.555, 10.257, 19.895], [6.261, 4.978, 17.816], [6.055, 7.73, 20.084], [2.556, 10.258, 19.892], [9.556, 6.252, 21.467], [9.555, 1.01, 21.476], [2.556, 6.253, 21.467], [0.669, 3.945, 18.241], [9.769, 6.291, 17.862], [0.806, 2.154, 21.891], [9.609, 9.933, 17.683], [6.056, 1.006, 21.474], [6.452, 1.108, 16.559], [10.102, 5.97, 14.421], [0.461, 4.344, 13.612], [1.0, 7.112, 15.0], [2.81, 4.484, 15.702], [4.227, 8.676, 18.172], [2.513, 9.504, 13.608], [9.555, 2.478, 20.081], [4.31, 10.209, 21.849], [10.468, 1.278, 17.607], [4.307, 4.957, 21.837], [4.409, 3.641, 18.256], [1.972, 1.678, 14.041], [1.808, 6.44, 17.612], [2.416, 7.507, 13.75], [9.557, 5.006, 19.879], [6.054, 2.478, 20.08], [7.805, 3.592, 20.362], [2.557, 7.732, 20.085], [2.535, 2.381, 17.051], [4.614, 5.364, 15.021], [2.556, 1.008, 21.474], [6.119, 5.274, 13.677], [0.806, 7.398, 21.896], [5.192, 1.584, 13.648], [4.6, 5.973, 17.209], [4.364, 3.113, 14.366], [3.351, 7.416, 17.138], [1.014, 3.839, 10.486], [4.252, 0.709, 17.755], [5.858, 3.966, 16.161], [2.02, 10.281, 16.041], [8.033, 8.324, 15.595], [3.176, 2.696, 9.542]]}, "run_times": ["melt and quench of 2 cells with the learned potential PET-MAD, 64 runs (154 atoms): 1,950 to 4,652 s each on 4 vCPUs (AMD EPYC, Intel Xeon).", "r²SCAN relaxation, 128 runs (154 atoms): 86 to 663 s each on 16 vCPUs (AMD EPYC, Intel Xeon).", "HSE06 single point, 4 runs (154 atoms): 330 to 685 s each on 16 vCPUs (AMD EPYC, Intel Xeon)."]}